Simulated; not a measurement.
{"title": "A matched pair for the selective deposition of Ru: Ru(tmm)(CO)₃, with aniline as the inhibitor, on Ru(0001) and on chlorinated cristobalite", "precursor": "Ru(tmm)(CO)₃ [tricarbonyl(trimethylenemethane)ruthenium]", "inhibitor": "aniline", "co-reactant": "H₂ [hydrogen]", "series": ["Selective deposition: Ru(tmm)(CO)₃ [tricarbonyl(trimethylenemethane)ruthenium], after aniline, on two surfaces. The first is bare Ru(0001), and the second is each member in turn"], "method": "Plane-wave PAW DFT, on periodic slabs. Learned potentials quenched any glass and proposed the poses and paths, and r²SCAN+rVV10 refined the lowest, so it gives the structures, bond lengths and charges. The other functionals' energies are single points on those structures, with hybrids only where the slab has a gap. A lower pose or path may exist, and only a few sorts of first reaction were searched. On a layer those were up to three sorts at what is left of the surface, and one attack on the inhibitor.", "known_errors": "Such calculations failed our test of whether they predict a measured selectivity. A kinetic rule, which we fixed beforehand, turned their energies into a call of growth on one surface, on the other, or with no selectivity. It was right for 22 of 50 published cases (44%), where always saying “no selectivity” is right for 25. Of the 25 selective cases it got 6 and had 3 backwards, and it called 9 of the other 25 selective. Where all the functionals agreed it was right for 19 of 38. On 24 further cases it got 11, as does that same guess. This tests the slabs, the energies and that rule together, and says nothing of any one energy's accuracy. The simpler comparisons of rates that are given here weren't tested themselves, and neither they nor the methods' agreement should be read as a forecast of whether or where a film grows. Each surface is one small, ideal patch, which is taken to stay as it is. A rate is that of the most reactive site that was found, however scarce, so a face with few such sites can seem as reactive as one with many. Steps, grain boundaries, dirt, later reactions, the precursor's decomposition in the gas and the growth of nuclei are left out, so a ratio of first steps' rates isn't a film's selectivity. This method's transition states missed our check against measurements: r²SCAN+rVV10 put 18 of 19, mostly of small molecules on silicon and metals, lower against the gas than experiments do, and was off by 0.38 eV on average (76% of their mean size, or 3.7 decades in a rate at 250 °C), and rev-vdW-DF2 by 0.30 eV (59%). A second check judged r²SCAN+rVV10's mean errors by pass marks that we fixed beforehand. Its measurements are mostly of small molecules, and its desorptions mostly of weakly bound ones, near 200 K. The 55 free-energy barriers to desorption from metals were 22% off, mostly too high, which passes, but is no better than guessing one value for all (rev-vdW-DF2 was 30% off, mostly too low, and misses). Without Au and Ag r²SCAN+rVV10's error is 32%, which would miss. The 31 on bare oxides and graphite were 18% off, which passes (rev-vdW-DF2 was 29% off, and misses). The 20 prefactors of desorption were 1.5 decades off, mostly too high, which only just passes, but is no better than guessing one value for all. The 16 free-energy barriers to a first reaction on metals were 26% off, mostly too low, which misses (rev-vdW-DF2 was 26% off, mostly too low, and misses). The 14 free-energy barriers to a layer's decomposition on metals were 51% off, mostly too high, which misses, and is no better than guessing one value for all (rev-vdW-DF2 was 50% off, and misses). The worst was four times too high, in a perfect layer that left its fragments no free site, and 3 more layers gave no value. The 10 chances that a precursor reacts at a collision were 4.2 decades off, too high in 8, which misses, and is no better than guessing one value for all (rev-vdW-DF2 was 4.0 decades off, too high in 8, and misses). About half of those references are our estimates from the dose that saturates a face, whereas the calculation is for its best site. The 12 chances that H₂ or CH₄ reacts at a collision with a metal were 1.6 decades off, too high in 12, which passes (rev-vdW-DF2 was 1.0 decades off, too high in 10, and passes). The 43 full layers' densities were 27% off, which misses. On metals the outcome was right for 42 of 43 molecules that react on heating, and 18 of 27 that leave whole, which misses. Another 5 of its slowest cases hadn't ended. No rate was checked for a precursor of Mo, Ru or Hf, on a native oxide, or for any precursor on a layer.", "definitions": "Energies are electronic ones, in eV, with no zero-point term. A binding energy, a top and a reaction energy count from the surface and the molecule apart, and are negative where they lie lower. A reaction's top is its highest saddle, or what stands in for one, and its products may lie higher still. Its barrier is that top above the whole molecule's bound state, as it's given. No barrier was searched between that state and the gas or a path's start, so the desorption barrier is taken as the binding's size. A reaction's values are those of the site where its path was followed, and its product may lie lower at another. A table of the fastest reaction's rates takes each method's own fastest at each temperature. But on a layer each reaction's way in from the gas was followed too, and gives the top where it's the harder step. A layer's loss counts from the intact layer, with any co-reactant apart. It's that of one of the better-held molecules, so a weaker one may go sooner, and the last ones later. A method that has no value for it is given r²SCAN+rVV10's in the fates. Those and the uptakes are a freshly dosed layer's, before any co-reactant. A star marks what is bound to the surface, and ·H a molecule or ligand that has taken up a hydrogen.", "rates": {"about": "Rates are by transition-state theory, from each named method's energies on r²SCAN+rVV10's structures, with a value for each temperature. The spread is the range of the methods' logarithms. rev-vdW-DF2 and optB88-vdW are close kin, so their agreement shows little. Gases are ideal, with their translation, rigid rotation, symmetry number and spin. Calculated vibrations are r²SCAN+rVV10's harmonic ones, of the whole molecule and of the surface's light atoms that it engages. A small imaginary one counts as real, and any under 50 cm⁻¹ is raised to that. Estimated vibrations come from a rule of ours, which turns a gas's rigid motions into soft vibrations and is fitted to calculated ones, so their prefactors are only typical ones. On 919 calculated states, most of them outside that fit, it misses the free energy's thermal part by 12% on average (about 13-fold in a rate at 280 °C), and by far more with bulky ligands, so it's shifted to match a like calculated state where there is one. For a bulky precursor that is bonded or reacting on an insulator's layer, that shift instead comes from fits of ours to how tightly its structure is held, made on about 4,000 calculated states. With each face left out in turn, they miss those states' thermal part by 5% on average (about threefold in a rate at 250 °C). They're less sure in the most crowded states, and at a top that is no saddle. On a conductor's layer the same fits are used, and are less sure, since they were made on insulators. They're corrected there by half of their mean miss on the clean face, for that precursor or else for others. Every site is taken to cover 0.2 nm², to match the calculated one, to ignore its neighbours and to trap each molecule that strikes it while it's empty. Desorption follows from that by detailed balance. “At once” marks a constant over kT/h, about 10¹³ s⁻¹, where this theory fails and no spread is given. A reaction's rate is how fast an unreacted site is converted for good, if that were its only reaction. A product can fall back until its by-product leaves, or until a further step uses it up, which is assumed to take a second. Only the time that a site spends unreacted is counted, so a rate can exceed that step's. A layer's group that leaves as a molecule counts as lost only once it's in the gas. An H atom that splits off an arriving molecule on a metal is assumed not to return. The rate includes the wait for a molecule, so it can't exceed the collisions, and methods that all reach that limit may still differ on the barrier. Tunnelling, other conformers and a weakly bound molecule's free gliding are left out, so the spread isn't the whole error. These are single steps on an ideal face, and not rates of growth.", "celsius": [150, 250, 350], "pressures_Pa": {"precursor": 10, "inhibitor": 100, "co-reactant": 100}}, "surfaces": {"Ru(0001)": {"is": "bare Ru(0001)", "work_function_eV": {"r²SCAN+rVV10": 5.15}}, "chlorinated cristobalite": {"is": "α-cristobalite SiO₂(101) with 4.9 Cl per nm²", "slab's_band_edges_from_the_vacuum_eV": {"r²SCAN+rVV10": {"highest_filled": -8.57, "lowest_empty": -1.79}, "HSE06-D3(BJ)": {"highest_filled": -9.26, "lowest_empty": -1.52}}}}, "precursor_on_the_clean_surfaces": {"Ru(0001)": {"cell": "1.01 nm², 64 atoms before the gas, 3×3 k-points and 540 eV", "doubts": ["Some of these results are doubtful; see the notes after them."], "whole_molecule": {"held_by": "10 bonds between its C and the face's Ru, 3 bonds between its Ru and the face's Ru and 1 bond between its O and the face's Ru", "shortest_distances_Å": {"its C to the face's Ru": 2.0, "its Ru to the face's Ru": 2.66, "its O to the face's Ru": 2.19}, "its_most_stretched_bond": "Ru–C, by 61%", "bader_charge_of_the_bound_molecule_e": -1.39, "binding_energy_eV": {"r²SCAN+rVV10": -4.17, "rev-vdW-DF2": -3.54, "optB88-vdW": -3.2, "spread": "0.97 eV (23%)"}, "vibrations": "calculated", "desorption": {"log10_prefactor_per_second_at_250_C": 18.9, "log10_rate_constant_per_second": {"r²SCAN+rVV10": [-32.3, -22.5, -15.8], "rev-vdW-DF2": [-24.7, -16.3, -10.7], "optB88-vdW": [-20.7, -13.1, -8.0], "spread": [11.6, 9.4, 7.8]}}}, "fastest_reaction_by_r²SCAN+rVV10_at_250_C": {"equation": "Ru(tmm)(CO)₃ → C₇H₅O₃Ru* + H*, by C–H scission", "doubts": ["Its top is the highest structure on the lowest way through all that DFT's search calculated, and may be no true saddle.", "Some of these results are doubtful; see the notes after them."], "sort": "scission of one of its C–H bonds", "lengths_at_its_top_Å": {"C–H, parting": 1.57}, "bader_charge_of_the_gas's_atoms_at_its_end_e": -1.74, "barrier_eV": {"r²SCAN+rVV10": 0.26, "rev-vdW-DF2": 0.26, "optB88-vdW": 0.31, "spread": "0.05 eV (19%)"}, "top_eV": {"r²SCAN+rVV10": -3.91, "rev-vdW-DF2": -3.27, "optB88-vdW": -2.89, "spread": "1.02 eV (26%)"}, "reaction_energy_eV": {"r²SCAN+rVV10": -4.55, "rev-vdW-DF2": -3.88, "optB88-vdW": -3.49, "spread": "1.06 eV (23%)"}, "vibrations": "calculated", "log10_prefactor_per_second_at_250_C": 13.1, "notes_on_the_results": {"doubts": ["An approximate top stands in for its transition state, so its rate is rough."]}}, "log10_rate_of_the_fastest_reaction_per_site_per_second": {"r²SCAN+rVV10": [4.2, 4.2, 4.1], "rev-vdW-DF2": [4.2, 4.2, 4.1], "optB88-vdW": [4.2, 4.2, 4.1], "spread": [0.0, 0.0, 0.0]}, "other_reactions": [{"equation": "Ru(tmm)(CO)₃ → Ru(tmm)(CO)₂* + CO*", "doubts": ["Some of these results are doubtful; see the notes after them."], "r²SCAN+rVV10": {"top_eV": -3.94, "reaction_energy_eV": -4.26}, "notes_on_the_results": {"doubts": ["At 250 °C its product mostly falls back.", "Its top has no imaginary vibration among the atoms that were moved, so it's very flat, or needs more of the face to move.", "Its reaction energy is that of a lower form of the product, to which no way was calculated."]}}], "notes_on_the_results": {"doubts": ["The bound molecule has a bond far longer than in the gas (Ru–C, by 61%), so it's only loosely called whole. Its binding, and the barriers that count from it, are those of a molecule that has already opened or partly come apart."]}}, "chlorinated cristobalite": {"cell": "1.63 nm², 104 atoms before the gas, 1×1 k-points and 540 eV", "whole_molecule": {"held_by": "no bond or hydrogen bond, going by distances", "shortest_distances_Å": {"its O to the face's Cl": 3.18}, "bader_charge_of_the_bound_molecule_e": -0.02, "binding_energy_eV": {"r²SCAN+rVV10": -0.48, "rev-vdW-DF2": -0.37, "optB88-vdW": -0.6, "HSE06-D3(BJ)": -0.49, "ωB97M-V": -0.53, "spread": "0.23 eV (48%)"}, "vibrations": "calculated", "desorption": {"log10_rate_constant_per_second": {"r²SCAN+rVV10": [12.8, "at once", "at once"], "rev-vdW-DF2": ["at once", "at once", "at once"], "optB88-vdW": [11.3, 12.5, "at once"], "HSE06-D3(BJ)": [12.6, "at once", "at once"], "ωB97M-V": [12.1, "at once", "at once"]}}}, "fastest_reaction_by_r²SCAN+rVV10_at_250_C": {"equation": "Ru(tmm)(CO)₃ → Ru(tmm)(CO)₂* + CO", "sort": "loss of its CO to the gas", "lengths_at_its_top_Å": {"Ru–C, parting": 3.05, "Ru–Cl, forming": 3.05}, "barrier_eV": {"r²SCAN+rVV10": 1.87, "rev-vdW-DF2": 1.82, "optB88-vdW": 1.74, "HSE06-D3(BJ)": 1.82, "ωB97M-V": 1.66, "spread": "0.21 eV (11%)"}, "top_eV": {"r²SCAN+rVV10": 1.39, "rev-vdW-DF2": 1.46, "optB88-vdW": 1.14, "HSE06-D3(BJ)": 1.32, "ωB97M-V": 1.13, "spread": "0.33 eV (24%)"}, "reaction_energy_with_the_by_product_in_the_gas_eV": {"r²SCAN+rVV10": 1.34, "rev-vdW-DF2": 1.38, "optB88-vdW": 1.15, "HSE06-D3(BJ)": 1.24, "ωB97M-V": 1.01, "spread": "0.37 eV (28%)"}, "desorption_barrier_of_the_by_product_eV": {"r²SCAN+rVV10": 0.18, "rev-vdW-DF2": 0.12, "optB88-vdW": 0.21, "HSE06-D3(BJ)": 0.16, "ωB97M-V": 0.18, "spread": "0.09 eV (50%)"}, "vibrations": "calculated", "log10_prefactor_per_second_at_250_C": 14.3}, "log10_rate_of_the_fastest_reaction_per_site_per_second": {"r²SCAN+rVV10": [-16.4, -13.1, -10.8], "rev-vdW-DF2": [-17.1, -13.7, -11.3], "optB88-vdW": [-13.4, -10.6, -8.7], "HSE06-D3(BJ)": [-15.6, -12.4, -10.2], "ωB97M-V": [-13.2, -10.5, -8.6], "spread": [3.9, 3.2, 2.7]}}}, "inhibitor_on_the_clean_surfaces": {"Ru(0001)": {"cell": "1.01 nm², 64 atoms before the gas, 3×3 k-points and 510 eV", "whole_molecule": {"held_by": "3 bonds between its C and the face's Ru and 1 bond between its N and the face's Ru", "shortest_distances_Å": {"its C to the face's Ru": 2.15, "its N to the face's Ru": 2.21}, "its_most_stretched_bond": "C–C, by 4%", "bader_charge_of_the_bound_molecule_e": -0.29, "binding_energy_eV": {"r²SCAN+rVV10": -3.48, "rev-vdW-DF2": -3.03, "optB88-vdW": -2.75, "spread": "0.73 eV (21%)"}, "vibrations": "calculated", "desorption": {"log10_prefactor_per_second_at_250_C": 19.0, "log10_rate_constant_per_second": {"r²SCAN+rVV10": [-22.2, -14.3, -8.9], "rev-vdW-DF2": [-16.8, -10.0, -5.3], "optB88-vdW": [-13.5, -7.2, -3.0], "spread": [8.7, 7.1, 5.9]}}}, "fastest_reaction_by_r²SCAN+rVV10_at_250_C": {"equation": "aniline → NHPh* + H*, by N–H scission", "doubts": ["Some of these results are doubtful; see the notes after them."], "sort": "scission of its N–H bond", "lengths_at_its_top_Å": {"N–H, parting": 1.45}, "bader_charge_of_the_gas's_atoms_at_its_end_e": -1.01, "barrier_eV": {"r²SCAN+rVV10": 0.95, "rev-vdW-DF2": 0.91, "optB88-vdW": 0.94, "spread": "0.04 eV (4%)"}, "top_eV": {"r²SCAN+rVV10": -2.53, "rev-vdW-DF2": -2.12, "optB88-vdW": -1.8, "spread": "0.73 eV (29%)"}, "reaction_energy_eV": {"r²SCAN+rVV10": -3.47, "rev-vdW-DF2": -3.03, "optB88-vdW": -2.73, "spread": "0.74 eV (21%)"}, "vibrations": "calculated and estimated", "log10_prefactor_per_second_at_250_C": 13.3, "notes_on_the_results": {"doubts": ["By r²SCAN+rVV10 at 250 °C its H could return within a second, so its rate holds only if that H is carried off.", "Its reaction energy is that of a lower form of the product, to which no way was calculated."]}}, "log10_rate_of_the_fastest_reaction_per_site_per_second": {"r²SCAN+rVV10": [4.1, 5.3, 5.3], "rev-vdW-DF2": [4.6, 5.3, 5.3], "optB88-vdW": [4.2, 5.3, 5.3], "spread": [0.5, 0.0, 0.0]}, "other_reactions": [{"equation": "aniline → C₆H₆N* + H*, by C–H scission", "r²SCAN+rVV10": {"top_eV": -2.55, "reaction_energy_eV": -3.14}}]}, "chlorinated cristobalite": {"cell": "1.63 nm², 104 atoms before the gas, 1×1 k-points and 540 eV", "whole_molecule": {"held_by": "no bond or hydrogen bond, going by distances", "shortest_distances_Å": {"its H to the face's Cl": 2.64}, "bader_charge_of_the_bound_molecule_e": 0.0, "binding_energy_eV": {"r²SCAN+rVV10": -0.42, "rev-vdW-DF2": -0.38, "optB88-vdW": -0.54, "HSE06-D3(BJ)": -0.48, "ωB97M-V": -0.47, "spread": "0.16 eV (38%)"}, "vibrations": "calculated", "desorption": {"log10_rate_constant_per_second": {"r²SCAN+rVV10": [12.6, "at once", "at once"], "rev-vdW-DF2": ["at once", "at once", "at once"], "optB88-vdW": [11.1, 12.1, 12.8], "HSE06-D3(BJ)": [11.9, 12.8, "at once"], "ωB97M-V": [12.0, 12.8, "at once"]}}}, "fastest_reaction_by_r²SCAN+rVV10_at_250_C": {"equation": "Cl* + aniline → NHPh* + HCl", "sort": "condensation of its N–H with the face's Cl", "lengths_at_its_top_Å": {"Cl–Si, parting": 2.72, "H–N, parting": 1.05, "H–Cl, forming": 1.96, "N–Si, forming": 1.85}, "barrier_eV": {"r²SCAN+rVV10": 1.07, "rev-vdW-DF2": 1.1, "optB88-vdW": 1.1, "HSE06-D3(BJ)": 1.11, "ωB97M-V": 1.05, "spread": "0.06 eV (6%)"}, "top_eV": {"r²SCAN+rVV10": 0.66, "rev-vdW-DF2": 0.72, "optB88-vdW": 0.56, "HSE06-D3(BJ)": 0.63, "ωB97M-V": 0.58, "spread": "0.16 eV (24%)"}, "reaction_energy_with_the_by_product_in_the_gas_eV": {"r²SCAN+rVV10": 0.1, "rev-vdW-DF2": 0.1, "optB88-vdW": 0.0, "HSE06-D3(BJ)": 0.05, "ωB97M-V": 0.02, "spread": "0.10 eV (100%)"}, "desorption_barrier_of_the_by_product_eV": {"r²SCAN+rVV10": 0.31, "rev-vdW-DF2": 0.28, "optB88-vdW": 0.36, "HSE06-D3(BJ)": 0.31, "ωB97M-V": 0.3, "spread": "0.08 eV (26%)"}, "vibrations": "calculated", "log10_prefactor_per_second_at_250_C": 10.9}, "log10_rate_of_the_fastest_reaction_per_site_per_second": {"r²SCAN+rVV10": [-9.0, -7.3, -6.2], "rev-vdW-DF2": [-9.7, -7.9, -6.7], "optB88-vdW": [-7.8, -6.3, -5.4], "HSE06-D3(BJ)": [-8.7, -7.1, -6.0], "ωB97M-V": [-8.0, -6.6, -5.5], "spread": [1.9, 1.6, 1.3]}, "other_reactions": [{"equation": "aniline → NHPh* + H*, by N–H scission, opening one of the face's Si–O bonds", "r²SCAN+rVV10": {"top_eV": 1.32, "reaction_energy_eV": 0.72}, "notes_on_the_results": {"doubts": ["At 250 °C its product mostly falls back."]}}]}}, "inhibitor_layers": {"Ru(0001)": {"form": "a layer of C₆H₆N from aniline, held by N–Ru and C–Ru bonds (aniline → C₆H₆N* + ½ H₂)", "molecules_in_the_cell": 3, "molecules_per_nm2": 1.9, "height_Å": 2.6, "bonds_to_the_face": {"N–Ru": {"for_each_molecule": 1.0, "mean_Å": 2.14}, "C–Ru": {"for_each_molecule": 4.7, "mean_Å": 2.28}}, "share_of_the_face_hidden_from_above": 0.74, "widest_opening_from_above_Å": 3.6, "widest_opening_with_one_missing_Å": 6.8, "energy_of_adding_the_first_eV": {"r²SCAN+rVV10": -2.85, "rev-vdW-DF2": -2.47, "optB88-vdW": -2.26, "spread": "0.59 eV (21%)"}, "loss_by_H₂": {"equation": "C₆H₆N* + H₂ → aniline + H*", "doubts": ["Some of these results are doubtful; see the notes after them."], "top_eV": {"rev-vdW-DF2": -0.07, "optB88-vdW": 0.04}, "note": "In r²SCAN+rVV10 its top is crossed far faster than this, and the rate is set by the escape of what leaves.", "reaction_energy_with_the_by_product_adsorbed_eV": {"rev-vdW-DF2": -0.86, "optB88-vdW": -0.77}, "reaction_energy_with_the_by_product_in_the_gas_eV": {"r²SCAN+rVV10": 1.84, "rev-vdW-DF2": 1.58, "optB88-vdW": 1.45, "spread": "0.39 eV (21%)"}, "vibrations": "calculated", "log10_rate_per_molecule_per_second": {"r²SCAN+rVV10": [-14.5, -9.3, -6.3], "rev-vdW-DF2": [-10.7, -6.8, -4.2], "optB88-vdW": [-9.2, -5.6, -3.2], "spread": [5.3, 3.7, 3.1]}, "notes_on_the_results": {"doubts": ["The layer is crowded, in that its weakest molecule gains 0.5 eV less than a lone one in r²SCAN+rVV10. Any one molecule's loss can relieve that, so a fast loss may only thin the layer."]}}}, "chlorinated cristobalite": {"form": "a layer of C₆H₆N from aniline, held by N–Si bonds, in place of some of the face's Cl (aniline + Cl* → C₆H₆N* + HCl)", "molecules_in_the_cell": 8, "molecules_per_nm2": 4.9, "height_Å": 4.1, "bonds_to_the_face": {"N–Si": {"for_each_molecule": 1.0, "mean_Å": 1.71}}, "share_of_the_face_hidden_from_above": 0.97, "widest_opening_from_above_Å": 0.5, "widest_opening_with_one_missing_Å": 3.0, "energy_of_adding_the_first_eV": {"r²SCAN+rVV10": 0.1, "rev-vdW-DF2": 0.1, "optB88-vdW": -0.01, "HSE06-D3(BJ)": 0.05, "ωB97M-V": 0.02, "spread": "0.11 eV (110%)"}, "notes_on_the_results": {"doubts": ["By r²SCAN+rVV10 this form wouldn't be taken up in 100 s at 100 Pa and then stay for a second, between 100 and 300 °C, so the layer may not form."]}}}, "precursor_on_a_full_layer": {"Ru(0001)": {"cell": "1.57 nm², with 139 atoms in the slab and its layer, 2×2 k-points and a cutoff of 540 eV", "not_searched": ["No further reaction was searched, since in the learned potential the precursor reacts freely with the face itself."], "whole_molecule": {"held_by": "bonding of its C to the face's Ru, bonding of its Ru to the face's Ru, bonding of its O to the face's Ru and hydrogen bonding of its O to an inhibitor's H", "shortest_distances_Å": {"its C to the face's Ru": 1.94}, "height_of_its_Ru_above_the_undisturbed_layer's_highest_heavy_atom_Å": 0.1, "bader_charge_of_the_bound_molecule_e": -1.5, "binding_energy_eV": {"r²SCAN+rVV10": -3.82, "rev-vdW-DF2": -3.33, "optB88-vdW": -3.19, "spread": "0.63 eV (16%)"}, "vibrations": "estimated", "desorption": {"log10_prefactor_per_second_at_250_C": 20.4, "log10_rate_constant_per_second": {"r²SCAN+rVV10": [-24.7, -16.1, -10.2], "rev-vdW-DF2": [-18.9, -11.3, -6.3], "optB88-vdW": [-17.1, -9.9, -5.1], "spread": [7.6, 6.2, 5.1]}}}, "fastest_reaction_by_r²SCAN+rVV10_at_250_C": {"equation": "Ru(tmm)(CO)₃ → Ru(tmm)(CO)₂* + CO*", "doubts": ["Some of these results are doubtful; see the notes after them."], "sort": "scission of its Ru–CO bond", "lengths_at_its_top_Å": {"Ru–C, parting": 2.75}, "barrier_eV": {"r²SCAN+rVV10": 0.11, "rev-vdW-DF2": 0.12, "optB88-vdW": 0.13, "spread": "0.02 eV (18%)"}, "top_eV": {"r²SCAN+rVV10": -3.72, "rev-vdW-DF2": -3.21, "optB88-vdW": -3.06, "spread": "0.66 eV (18%)"}, "reaction_energy_eV": {"r²SCAN+rVV10": -4.05, "rev-vdW-DF2": -3.57, "optB88-vdW": -3.37, "spread": "0.68 eV (17%)"}, "vibrations": "estimated", "log10_prefactor_per_second_at_250_C": 12.9, "notes_on_the_results": {"doubts": ["By r²SCAN+rVV10 at 250 °C its product mostly falls back, so its rate rests on the assumed further step, and would be higher if that is quicker."]}}, "log10_rate_of_the_fastest_reaction_per_site_per_second": {"r²SCAN+rVV10": [2.9, 2.4, 2.0], "rev-vdW-DF2": [2.9, 2.4, 2.1], "optB88-vdW": [2.3, 1.9, 1.6], "spread": [0.6, 0.5, 0.5]}}, "chlorinated cristobalite": "It wasn't calculated, since this layer isn't shown to stay at any of these temperatures, by any of the methods."}, "precursor_on_a_layer_with_one_molecule_missing": {"Ru(0001)": {"cell": "1.57 nm², with 126 atoms in the slab and its layer, 2×2 k-points and a cutoff of 540 eV", "not_searched": ["No further reaction was searched, since in the learned potential the precursor reacts freely with the face itself."], "whole_molecule": {"held_by": "bonding of its C to the face's Ru, bonding of its Ru to the face's Ru and bonding of its O to the face's Ru", "shortest_distances_Å": {"its C to the face's Ru": 1.94}, "height_of_its_Ru_above_the_undisturbed_layer's_highest_heavy_atom_Å": 0.1, "bader_charge_of_the_bound_molecule_e": -1.24, "binding_energy_eV": {"r²SCAN+rVV10": -4.12, "rev-vdW-DF2": -3.48, "optB88-vdW": -3.31, "spread": "0.81 eV (20%)"}, "vibrations": "estimated", "desorption": {"log10_prefactor_per_second_at_250_C": 18.9, "log10_rate_constant_per_second": {"r²SCAN+rVV10": [-30.0, -20.6, -14.3], "rev-vdW-DF2": [-22.3, -14.4, -9.1], "optB88-vdW": [-20.3, -12.8, -7.7], "spread": [9.7, 7.8, 6.6]}}}, "fastest_reaction_by_r²SCAN+rVV10_at_250_C": {"equation": "Ru(tmm)(CO)₃ → Ru(tmm)(CO)₂* + CO*", "doubts": ["Some of these results are doubtful; see the notes after them."], "sort": "scission of its Ru–CO bond", "lengths_at_its_top_Å": {"Ru–C, parting": 2.36}, "barrier_eV": {"r²SCAN+rVV10": 0.18, "rev-vdW-DF2": 0.15, "optB88-vdW": 0.12, "spread": "0.06 eV (33%)"}, "top_eV": {"r²SCAN+rVV10": -3.94, "rev-vdW-DF2": -3.33, "optB88-vdW": -3.19, "spread": "0.75 eV (19%)"}, "reaction_energy_eV": {"r²SCAN+rVV10": -4.14, "rev-vdW-DF2": -3.57, "optB88-vdW": -3.38, "spread": "0.76 eV (18%)"}, "vibrations": "estimated", "log10_prefactor_per_second_at_250_C": 12.9, "notes_on_the_results": {"doubts": ["By r²SCAN+rVV10 at 250 °C its product mostly falls back, so its rate rests on the assumed further step, and would be higher if that is quicker, as when its parts move apart on the metal or one of them desorbs."]}}, "log10_rate_of_the_fastest_reaction_per_site_per_second": {"r²SCAN+rVV10": [0.5, 0.4, 0.4], "rev-vdW-DF2": [1.3, 1.1, 1.0], "optB88-vdW": [1.1, 0.9, 0.8], "spread": [0.8, 0.7, 0.6]}}, "chlorinated cristobalite": "It wasn't calculated, since this layer isn't shown to stay at any of these temperatures, by any of the methods."}, "comparison": {"about": "These are calculated steps on ideal slabs, and no forecast of whether or where a film grows, even where the methods agree. A rule that we built on such steps called 22 of 50 published cases of selective deposition rightly (44%), where always saying “no selectivity” gets 25. What follows comes from the same states as the rates above. The precursor's uptake is how often an empty site gains it for at least a second. Where the bound molecule stays that long, every collision is assumed to count, less any that a calculated saddle before that state turns back. Otherwise it's the collisions times the chance of its likeliest reaction that leaves its central atom there. It has a range where a product can fall back or carry that atom off, or where the whole molecule, if it ignored its neighbours, would fill most sites but leaves within a second, as the further step that uses that state up takes a second or no time. Where r²SCAN+rVV10 has a by-product leave within that second, its calculated exit is the further step, and gives no range. By our own criterion the inhibitor stays where a lone molecule takes the layer's form within 100 s at 100 Pa, and then can't return to the gas within a second. A form that loses an H to a metal, or an acidic one to a bare metallic nitride's N or a metal's adsorbed O (whose hop to the metal is assumed), stays instead unless it's over 0.2 eV uphill in free energy, with that H adsorbed or gone as H₂ at 0.1 Pa, and always where we lack the H's energy. The layer is then taken to be complete, unless heat removes one of its molecules, or takes one over the top of a scission on a metal (other than a β hydrogen's), within a second, which may only thin it, and the precursor then has no rate. Nor has it where a form that wouldn't last crosses such a top, or loses one of two fragments other than H, sooner than it returns to the gas. Otherwise, where no form stays the surface is taken to be clean, though a few molecules may still break there, and where only another form does, whose layer wasn't calculated, the precursor has no rate. A layer is full by our own cut-off on what a further molecule gains, and a missing molecule's site is as it was before the inhibitor came. Further bonds, cross-links and reactions of a molecule's leftover ligands are left out, and only a few sorts of loss were searched. A form that has given off a by-product is assumed not to return, though on a hydroxylated oxide it might, by taking a neighbouring OH's proton.", "the_inhibitor's_fate": {"Ru(0001)": {"note": "These leave out its decomposition, which has no calculated rate.", "r²SCAN+rVV10": ["stays unless it decomposes", "stays unless it decomposes", "stays unless it decomposes"], "rev-vdW-DF2": ["stays unless it decomposes", "stays unless it decomposes", "stays unless it decomposes"], "optB88-vdW": ["stays unless it decomposes", "stays unless it decomposes", "stays unless it decomposes"]}, "chlorinated cristobalite": {"r²SCAN+rVV10": ["reacts too slowly to stay", "reacts too slowly to stay", "reacts too slowly to stay"], "rev-vdW-DF2": ["reacts too slowly to stay", "reacts too slowly to stay", "reacts too slowly to stay"], "optB88-vdW": ["reacts too slowly to stay", "reacts too slowly to stay", "reacts too slowly to stay"], "HSE06-D3(BJ)": ["reacts too slowly to stay", "reacts too slowly to stay", "reacts too slowly to stay"], "ωB97M-V": ["reacts too slowly to stay", "reacts too slowly to stay", "reacts too slowly to stay"]}}, "log10_of_the_precursor's_uptake_on_Ru(0001)_over_that_on_chlorinated cristobalite": {"without the inhibitor": {"r²SCAN+rVV10": [20.6, 17.2, 14.9], "rev-vdW-DF2": [21.4, 17.9, 15.5], "optB88-vdW": [17.6, 14.8, 12.9], "spread": [3.8, 3.1, 2.6]}}, "at_250_C": {"the inhibitor": "By r²SCAN+rVV10, on Ru(0001) the inhibitor stays unless it decomposes, and on chlorinated cristobalite it reacts too slowly to stay. On Ru(0001) one more molecule would still lower the free energy, by about 0.2 eV, so a real layer may be denser, and may block better. On Ru(0001) no rate is given for the layer's loss by heat. The film's own surface is like Ru(0001), so in this model further doses of the inhibitor would fare on the film as they do there.", "without the inhibitor": "By r²SCAN+rVV10, on Ru(0001) the precursor binds by 4.2 eV and stays, and is assumed to be taken up at every collision, which is an upper limit, as any barrier on its way in is left out. On Ru(0001) its bound state already has a bond far longer than in the gas, and so is partly reacted. On chlorinated cristobalite the precursor is taken up by reacting (Ru(tmm)(CO)₃ → Ru(tmm)(CO)₂* + CO), at under 10^-10 s⁻¹. Its calculated uptake is at least tenfold faster on Ru(0001) by all 3 methods."}}, "run_times": {"about": "Measured hours of all the calculations that this pair draws on, most of which other records share. A card is a GPU.", "programs": ["dft", "dft", "PET-MAD-S 1.6.0", "dft-python", "simple-dftd3 1.7"], "r²SCAN+rVV10": {"core_hours": 1148.55}, "rev-vdW-DF2": {"core_hours": 145.34}, "optB88-vdW": {"core_hours": 154.72}, "HSE06-D3(BJ)": {"core_hours": 51.02}, "ωB97M-V": {"core_hours": 136.1, "card_hours": 0.01}, "searches, and other runs": {"core_hours": 397.64, "card_hours": 0.23}}}